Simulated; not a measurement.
{"formula": "Ca2AgSbO6", "space_group": "P2_1/m", "property": "refractive index and optical absorption", "method": {"name": "r²SCAN by independent particles, moved to HSE06's gap, without excitons, local fields, phonons or spin–orbit coupling", "program": "dft", "known_error": "In our tests on 54 crystals with direct gaps over 1.2 eV, it missed the refractive index measured below the gap by 3% on average, while Abbe numbers were about a quarter too high, and absorption near the edge was often only half the measured."}, "notes": ["If p, d or f levels of Sb form a band edge, spin–orbit coupling mixes them, which can brighten a weak or forbidden transition, though not one that parity forbids, and can shrink the spread between polarisations.", "Coordinates of k are in the reciprocal axes of the conventional cell.", "The remaining notes are on the crystal's structure and ground state.", "In our tests on oxides and fluorides of Cu or Ag that is beyond divalent, the gap in r²SCAN was typically 45 to 65% narrower than HSE06's, which may itself be too wide."], "values": {"refractive_index_at_long_wavelengths": 2.38, "electronic_permittivity": 5.78, "refractive_index_at_589_nm": 2.98, "refractive_index_at_589_nm_by_polarisation": {"at 7° from a": 1.99, "along b": 3.08, "nearly perpendicular to the ab plane": 3.84}, "birefringence_at_long_wavelengths": 0.767, "birefringence_at_589_nm": 1.848, "abbe_number": null, "onset_of_direct_absorption_at_1_per_μm_eV": 1.79, "onset_above_band_gap_eV": 0.04, "onset_of_direct_absorption_at_10_per_μm_eV": 2.07, "direct_absorption_at_589_nm_per_μm": 12, "efficiency_of_an_ideal_solar_cell_0.5_μm_thick_by_direct_absorption_percent": 26.5}, "structure": {"cell": {"a": 5.706, "b": 7.594, "c": 6.05, "beta": 102.91}, "sites": [["Ag", "2a", 0, 0, 0], ["Ca", "2e", 0.0303, 0.25, 0.5776], ["Ca", "2e", 0.5439, 0.25, 0.0445], ["Sb", "2d", 0.5, 0, 0.5], ["O", "2e", 0.5933, 0.25, 0.4437], ["O", "2e", 0.9034, 0.25, 0.9299], ["O", "4f", 0.157, 0.0415, 0.3294], ["O", "4f", 0.3776, 0.0536, 0.7668]], "relaxed_in": "r²SCAN", "starting_structure": "a calculated one from the Materials Project"}, "ground_state": {"method": "r²SCAN", "program": "dft", "energy_above_hull_meV_per_atom": 51, "magnetic_order": "none"}, "notes_on_the_results": {"notes": ["Every transition is moved up by 0.84 eV, which makes the least direct gap 1.78 eV, as in HSE06. The band gap in HSE06 is 1.75 eV, and without phonons nothing is absorbed between the two.", "The transition across r²SCAN's least direct gap, at a point near k = (0.22, 0, 0.35), is weak: its Kane energy 2|p|²/m is 0.23 eV, as a mean over polarisations. No transition at that point up to 3.0 eV higher has a mean Kane energy of 1 eV.", "Some polarisation reaches 1 per μm at 1.78 eV, and at 1.96 eV all of them do, a spread of 0.18 eV. The first polarisation lies at 47° from c and the last at 26° from a, 82° apart.", "Up to 9 eV, the mean ε₂, smoothed, has peaks of 5.6 at 2.7 eV and 3.7 at 8.8 eV.", "Light of 589 nm lies above the direct gap, so the index there is the real part of a complex one, which we haven't tested and which can change fast with the wavelength. The mean index doesn't rise from 656 nm to 486, where it is 2.93 and 2.80, so it has no Abbe number.", "The mean indices, the absorption, its onsets and the efficiency are from n and k averaged over the three principal polarisations, whose permittivities are the eigenvalues of the complex tensor. The electronic permittivity is the mean of those eigenvalues in the static limit, and so needn't be the mean index squared. At 589 nm the three polarisations have indices of 2.02, 3.08 and 3.83, and coefficients 4πk/λ of 2.7, 3.1 and 29 per μm. The principal polarisations aren't all linear here, so their indices differ from those of linear ones, which give the birefringence. The onsets that are given for single polarisations are for linear ones, which needn't be these. Where the polarisations differ much, a real film or powder can be far from their mean, depending on its grains' size and orientation.", "Sunlight (AM1.5G) offers 21.1 mA/cm² above the band gap of 1.75 eV, of which a film 500 nm thick on a mirror, with no reflection at its front, absorbs 19.9. With only the radiative loss of a perfect absorber with that gap, a film's efficiency would be 26.5%.", "The onsets share the error of HSE06's gap. In our one test on a compound with trivalent Cu, Ag or Au, the mixed-valent AgO, HSE06's gap was a few tenths of an eV narrower than the measured one. But that measurement is probably of its wider, direct gap, so the test may show no error. HSE06 often overstates other metals' gaps between d levels."]}, "run_times": {"this_property": ["HSE06 single point with band energies (20 atoms, 60 k-points, bands at 10 k-points): 73 s on 16 vCPUs (AMD EPYC).", "r²SCAN single point with independent-particle optics, 2 runs (20 atoms, 126 k-points): 15 s (1 k-point for the optics, 46 empty bands) and 10 min (77 empty bands) on 16 vCPUs (AMD EPYC).", "Together these used 3.2 vCPU-hours."]}}